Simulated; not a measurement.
{"property": "adsorption energy", "adsorbate": "TaCl5", "adsorbate_name": "tantalum pentachloride", "adsorbate_formula": "Cl5Ta", "surface": "Mo(110), with half a layer of O in threefold hollows (2×1)", "series": ["Adsorption of compounds of Ta on Mo(110), with half a layer of O in threefold hollows (2×1), changing the ligands", "Adsorption of the compounds MCl5 on Mo(110), with half a layer of O in threefold hollows (2×1), changing the central atom M", "Adsorption of TaCl5 on metals with adsorbed O, changing the metal, with its usual cover of O", "Adsorption of TaCl5 on the metals, nitrides and oxides that meet in selective deposition, changing the surface"], "definition": "The energy of the slab with one adsorbate, less those of the relaxed clean slab and the free adsorbate, so that a negative one means binding. It has no zero-point, thermal or spin–orbit term.", "method": "Plane-wave PAW DFT, with a dipole correction and Gaussian smearing of 0.2 eV, extrapolated to none. r²SCAN+rVV10 relaxed the slabs at a cutoff of 570 eV with a Γ-centred 3×3 mesh. rev-vdW-DF2 and vdW-DF2 each relaxed the lowest structure and its references again, with no search of its own (so a looser form may be lower in it) and with the slab scaled to its own lattice, at 510 eV (570 for vdW-DF2). The free adsorbate is in a box, at Γ with 0.01 eV of smearing. The DFT code's cutoffs are the middle of a smooth edge, and its single points have its search for lower electronic states. The slab's runs have no spin.", "slab": "The slab was cut from the bulk crystal, with 4 atomic layers. The lowest 2 are held at the bulk's places. Its cell has 64 Mo and 8 O, and one adsorbate on one side, which is 0.89 per nm².", "search": "The learned potential PET-MAD with D3 and another learned potential proposed poses from 208 starts and 48 further moves. DFT took a few steps in 17 trials, and went on to relax 7. The search was for the whole molecule, and didn't look for its reactions, whose products may lie much lower. Starts were put in contact, so a barrier may lie between the gas and a structure here.", "known_errors": "This sort of face wasn't checked against measurements. On others r²SCAN+rVV10 mostly bound small adsorbates too strongly, with mean errors of 23% for atoms, radicals and CO on bare metals, 31% for other molecules there and 41% on bare conducting compounds. Against the RPA on its own structures, on Cu, Ru, Mo and TiN, r²SCAN+rVV10 bound molecules more strongly by 0.42 eV on average (44%, in 38 cases), and atoms and radicals by 0.45 eV (12%, in 17). rev-vdW-DF2 did so by 21% and 13%. In 70 random cases, two searches that were at least as thorough as this one differed by over 0.05 eV in five (by up to 1.2 eV, or about 50%), and in a sixth only one of them found a minimum with the molecule whole. So a lower structure is missed in a few per cent or more. In 25 cases, 1.3 to 2 times the area moved the energy by 0.02 eV on average (1%), and 0.19 at most. On ten metallic faces two more held layers moved CO's and O's energies by 0.06 eV on average (2%), and by 0.13 at most.", "notes": ["The pattern of O is borrowed from W(110)."], "adsorption_energy_eV": {"r²SCAN+rVV10": -2.13, "rev-vdW-DF2": -1.77, "vdW-DF2": null}, "why_null": {"vdW-DF2": "It didn't keep this form in that functional. It is split into Cl4Ta (bonded to the surface's Mo and O) and Cl (bonded to the surface's Mo). Within the adsorbate 1 Ta–Cl bond opened."}, "agreement": "The 2 functionals agree on the sign. They span 0.36 eV, or 17% of r²SCAN+rVV10's value.", "lower_product_from_another_start": {"about": "So in r²SCAN+rVV10 the whole adsorbate is at best metastable. The barrier to this wasn't calculated and may be high, and other products may lie lower.", "binding": "It is split into Cl4Ta (bonded to the surface's Mo and O) and Cl (bonded to the surface's Mo). Within the adsorbate 1 Ta–Cl bond opened.", "energy_from_the_same_zero_eV": {"r²SCAN+rVV10": -3.44, "rev-vdW-DF2": -2.97, "vdW-DF2": -1.87}}, "log10_of_the_desorption_rate_per_s": {"about": "Only an estimate, which takes the binding energy for the barrier. Its prefactor of 1e16 per second is assumed, and could be off by two or three powers of ten. Each 0.1 eV of error in the energy is about another, and r²SCAN+rVV10 mostly binds too strongly, so the true rate is probably higher, and may lie outside the range. A reaction may come first.", "150 °C": {"r²SCAN+rVV10": -9, "range_over_the_functionals": [-9, -5]}, "300 °C": {"r²SCAN+rVV10": -3, "range_over_the_functionals": [-3, 0]}}, "in_r²SCAN+rVV10": {"geometry": {"about": "A bond here is a distance within 0.4 Å of the sum of two covalent radii, or 0.3 Å with H.", "binding": "Its Ta is bonded to 1 O of the surface; 2 of its Cl are each bonded to 2 Mo of the surface.", "bonds_to_the_surface": {"adsorbate Ta (which had bonds to 5 Cl) to surface O (which had bonds to 3 Mo)": {"ang": [1.96], "bond_index_ICOBI": [0.8]}, "adsorbate Cl (which had bonds to 1 Ta) to surface Mo (which had 2 O among its neighbours)": {"ang": [2.6, 2.75], "bond_index_ICOBI": [0.26, 0.17]}, "adsorbate Cl (which had bonds to 1 Ta) to surface Mo (which had 1 O among its neighbours)": {"ang": [2.65, 2.7], "bond_index_ICOBI": [0.23, 0.19]}}, "height_of_its_lowest_Cl_over_the_outermost_O_ang": 1.1, "its_most_changed_bonds_free_and_adsorbed_ang": {"Ta–Cl": [[2.267, 2.669], [2.319, 2.557], [2.319, 2.264], [2.267, 2.301]]}, "largest_move_in_the_slab_but_for_H_ang": {"O": 0.29}, "shortest_distance_to_its_periodic_images_ang": 7.37}, "parts_of_the_energy_eV": {"straining_the_slab": 0.67, "straining_the_adsorbate": 2.09, "joining_the_two_in_those_shapes": -4.89}, "rVV10's_term_within_the_whole_eV": -0.77, "bader_charges_e": {"net_on_the_adsorbate's_atoms": -0.11, "at_its_closest_bonds_before_and_after": {"adsorbate Ta (which had bonds to 5 Cl)": [2.56, 2.61], "surface O (which had bonds to 3 Mo)": [-1.09, -1.23], "surface Mo (which had 1 O among its neighbours)": [0.37, 0.51], "adsorbate Cl (which had bonds to 1 Ta)": [-0.5, -0.61]}}, "dipole_of_the_free_adsorbate_debye": 0.01, "work_function_clean_and_covered_eV": [5.17, 5.05], "d_band_centre_of_the_clean_site_from_the_fermi_level_eV": {"Mo": -0.29}, "vibrations": {"about": "Harmonic and unscaled. The slab is fixed but for atoms bonded to the adsorbate (unless 6.5 or more times as heavy as their partner), so some modes are partly the slab's. The zero-point change is with all of it fixed. The adsorbed list has only modes with over 12% of their kinetic energy on the adsorbate, so it may lack the Ta–O stretching against the surface, in which mostly the slab's lighter atom moves. Modes against the surface are rough, and those under 100 cm⁻¹ aren't listed.", "free_per_cm": [406, 405, 405, 365, 332, 188, 187, 167, 141, 141], "adsorbed_per_cm": [400, 400, 388, 373, 235, 230, 220, 214, 210, 203, 191, 185, 177, 174, 166, 162, 157, 152, 136, 132, 131, 118, 111], "change_of_zero_point_energy_on_adsorption_eV": 0.02}, "other_relaxed_structures": [{"binding": "1 of its Cl is bonded to 2 Mo of the surface; 1 of its Cl is bonded to 1 Mo of the surface.", "closest_bonds": ["adsorbate Cl (which had bonds to 1 Ta) to surface Mo (which had 1 O among its neighbours), 2.65 Å", "adsorbate Cl (which had bonds to 1 Ta) to surface Mo (which had 2 O among its neighbours), 2.78 Å"], "energy_from_the_same_zero_eV": -0.92}, {"binding": "1 of its Cl is bonded to 2 Mo of the surface.", "closest_bonds": ["adsorbate Cl (which had bonds to 1 Ta) to surface Mo (which had 1 O among its neighbours), 2.64 Å", "adsorbate Cl (which had bonds to 1 Ta) to surface Mo (which had 2 O among its neighbours), 2.89 Å"], "energy_from_the_same_zero_eV": -0.92}], "structure": {"about": "In Å, from the slab's nearest atom, with z along the outward normal.", "cell_ang": [[10.891, 0.0, 0.0], [-3.63, 10.268, 0.0], [0.0, 0.0, 29.0]], "adsorbate": ["Ta 0.55 0.09 1.88", "Cl 1.80 0.65 3.73", "Cl -0.20 -1.93 2.56", "Cl 1.77 2.22 0.84", "Cl 2.75 -0.87 1.02", "Cl -1.25 1.33 2.47"], "nearest_atoms_of_the_slab": ["O 0.00 0.00 0.00", "Mo 0.47 1.74 -1.35", "Mo 3.10 1.78 -1.41", "Mo 3.97 -0.79 -1.40", "Mo 1.38 -0.88 -1.37", "O 0.79 -2.57 -0.32", "O -1.01 2.67 -0.30", "O 4.58 2.63 -0.26", "O 5.46 0.06 -0.27", "Mo 2.15 4.38 -1.48", "Mo 2.27 -3.46 -1.42", "O 3.58 5.18 -0.28", "Mo -0.46 4.27 -1.42"]}}, "as_the_other_functionals_relaxed_it": {"rev-vdW-DF2": {"lattice_longer_by_percent": 0.1, "bond_from_its_Ta_to_O_ang": 1.98}}, "orbital_levels_from_the_vacuum_eV": {"about": "An empty level within 1.2 eV of the vacuum is left out.", "r²SCAN+rVV10": {"free_adsorbate": {"highest_filled": -8.12, "lowest_empty": -4.33}}}, "runs_below": "They are those on the slab with its adsorbate, and any that ran out of memory. The references' had like inputs, and are left out with their warnings. The first steps were stopped after six on purpose, which the DFT code can call a failure.", "run_times": ["relaxations with a learned potential, and not DFT (78 atoms): 29 s on one shared H100.", "search for poses with the learned potential PET-MAD-S 1.6.0 and D3 (78 atoms): 384 s on 16 vCPUs (Intel Xeon).", "r²SCAN+rVV10 first steps from several poses in the DFT code, 5 runs (78 atoms): 1,072 to 2,920 s each on 8 vCPUs (AMD EPYC, Intel Xeon).", "r²SCAN+rVV10 relaxation, 7 runs (78 atoms): 221 to 1,023 s each on 8 vCPUs (AMD EPYC, Intel Xeon).", "r²SCAN+rVV10 forces at displaced structures, for vibrations, in the DFT code (78 atoms): 10,463 s on 8 vCPUs (AMD EPYC).", "r²SCAN+rVV10 single point, 4 runs (78 atoms): 253 to 671 s each on 16 vCPUs (AMD EPYC, Intel Xeon).", "run in the DFT code that needed more memory, 3 runs: 112 to 353 s each on 8 vCPUs (AMD EPYC).", "rev-vdW-DF2 relaxation, 2 runs (78 atoms): 449 to 860 s each on 8 vCPUs (AMD EPYC, Intel Xeon).", "rev-vdW-DF2 single point, 2 runs (78 atoms): 169 to 195 s each on 16 vCPUs (Intel Xeon).", "vdW-DF2 relaxation, 2 runs (78 atoms): 727 to 785 s each on 16 vCPUs (AMD EPYC, Intel Xeon).", "vdW-DF2 single point, 2 runs (78 atoms): 163 to 174 s each on 16 vCPUs (Intel Xeon)."]}